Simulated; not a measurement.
{"formula": "CoFeP4O12", "space_group": "C2/c", "property": "a calculation that gave no result", "of": {"calculation": "a core-hole calculation", "settings": {"element": "O", "functional": "hse06"}}, "method": {"name": "a core-hole calculation in HSE06, for the crystal as relaxed in r²SCAN+U (U = 2.3 eV on Co and 2.5 eV on Fe)", "program": "dft"}, "notes": ["The remaining notes are on the crystal's structure and ground state.", "In our tests on oxides, the gap in r²SCAN with a U missed measured ones by 0.5 eV on average, and was about as often too wide as too narrow.", "r²SCAN+U can choose the wrong magnetic order, or give one to a crystal that really has none."], "structure": {"cell": {"a": 11.861, "b": 8.359, "c": 9.96, "beta": 118.56}, "sites": [["Co", "4c", 0.25, 0.25, 0], ["Fe", "4e", 0, 0.5524, 0.25], ["P", "8f", 0.01, 0.2348, 0.4773], ["P", "8f", 0.195, 0.0065, 0.6968], ["O", "8f", 0.0344, 0.3757, 0.4069], ["O", "8f", 0.0482, 0.2561, 0.918], ["O", "8f", 0.0756, 0.1093, 0.1538], ["O", "8f", 0.142, 0.1399, 0.5658], ["O", "8f", 0.2044, 0.4168, 0.824], ["O", "8f", 0.2322, 0.0761, 0.8479]], "relaxed_in": "r²SCAN+U (U = 2.3 eV on Co and 2.5 eV on Fe)", "starting_structure": "a guess, made by putting other elements into another crystal's structure, and relaxing or resizing it with learned potentials"}, "ground_state": {"method": "r²SCAN+U", "program": "dft", "energy_above_hull_meV_per_atom": 0, "magnetic_order": "antiferromagnetic"}, "notes_on_the_results": {"notes": ["The electrons did not reach self-consistency."]}, "run_times": {"this_calculation": ["HSE06 single point (72 atoms, 6 k-points, spin-polarised): 78 min on 16 vCPUs (AMD EPYC).", "PBEsol+U DFPT permittivity and Born charges with their ground state (72 atoms, 24 k-points, 32-point k-mesh for the field's response in a reduced basis, spin-polarised): 18 min on 32 vCPUs (AMD EPYC).", "pydefect, image-charge correction: 1 s on 4 vCPUs (Intel Xeon).", "HSE06 ΔSCF core-level binding energy from a ground state and a core-hole run, with its SCF unconverged (72 atoms, 6 k-points, spin-polarised): 2.7 min on 32 vCPUs (AMD EPYC).", "Together these used 32 vCPU-hours."]}}